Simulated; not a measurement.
{"formula": "Pd2Au", "space_group": "Immm", "property": "Mössbauer parameters", "of": {"nucleus": "197Au"}, "method": {"name": "r²SCAN", "program": "dft", "known_error": "Those of linear gold(I) were 11 to 38% too small, and those of square-planar gold(III) up to 1.9 mm/s off, most of all where the measured one is near zero. These runs use the DFT code's usual PAW data, as the ground state did."}, "notes": ["The hyperfine field rests on the calculated magnetic order, leaves out its orbital and dipolar parts, which can be as large, and isn't given as a value. It has hardly been tested at this nucleus, and may be several times off.", "Spin–orbit coupling is left out, which can move the gradients at and beside Au. In our tests it moved some heavy elements' by next to nothing, and Bi's in Bi₂Se₃ by over half.", "The gradients are those of the magnetic state, whose order, uneven filling of the orbitals or slight distortion can give a site a gradient or an asymmetry that the structure's symmetry forbids."], "caution": "The crystal's structure or ground state is in some doubt; see the notes after the results.", "structure": {"cell": {"a": 2.822, "b": 3.961, "c": 8.465}, "sites": [["Pd", "4i", 0, 0, 0.3321], ["Au", "2a", 0, 0, 0]], "relaxed_in": "r²SCAN", "starting_structure": "a calculated one from the Alexandria database"}, "values": {"sites": {"Au": {"isomer_shift_mm_per_s": null, "quadrupole_splitting_mm_per_s": -0.13, "Vzz_1e21_V_per_m2": -1.13, "asymmetry": 0.79, "Vzz_axis": "along a (towards a neighbouring Au)", "contact_hyperfine_field_T": null}}}, "ground_state": {"method": "r²SCAN", "program": "dft", "energy_above_hull_meV_per_atom": 13, "magnetic_order": "ferromagnetic", "kind_of_order_is_decided_in_this_method": false}, "notes_on_the_results": {"notes": ["The parameters are for atoms at rest. Velocities are for the γ ray of 77.3 keV. The splitting has the sign of eQVzz, for the ground level's tabulated quadrupole moment Q of +547 mb (Stone, IAEA, INDC(NDS)-0833, 2021).", "At Au the isomer shift comes out as +0.72 mm/s.", "At Au the calculation gives a contact hyperfine field of −10.7 T, counted as positive along the crystal's net spin moment.", "By Löwdin's projections in the DFT code, Au's d orbitals hold 9.71 electrons, and dxy + dx²−y² − (dxz + dyz)/2 − dz² is 0.00, with z along the axis of Vzz. These counts move charge from anions to cations, so they compare only between sites with like neighbours, and to about 0.03 electron. A positive imbalance makes Vzz more positive, but uneven p orbitals, which aren't counted, often outweigh it.", "The isomer shift is against a source in Pt, from the density at the nucleus by a straight line that is fitted to the measured shifts of 12 sites. It misses those by nearly a fifth of their range, so the shift isn't given as a value.", "The remaining notes are on the crystal's structure and ground state.", "The magnetic order is undecided, since the lowest states are too close to rank with confidence. DFT often gives a metal weak moments that the real one lacks, so this one's may not be real.", "Spin–orbit coupling takes the ground state's largest spin moment from 0.21 to 0.11 μB."]}, "run_times": {"this_property": ["r²SCAN single point with electric field gradients (3 atoms, 21,952 k-points, spin-polarised): 55 s on 16 vCPUs (Intel Xeon).", "r²SCAN single point with electric field gradients on a coarser k-mesh as a check (3 atoms, 8,232 k-points, spin-polarised): 63 s on 16 vCPUs (Intel Xeon).", "r²SCAN single point (3 atoms, 4,608 k-points, spin-polarised): 26 s on 16 vCPUs (AMD EPYC).", "Together these used 38 vCPU-minutes."]}}